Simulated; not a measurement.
{"formula": "K2PdBrCl3", "space_group": "Amm2", "property": "phonon spectrum", "method": {"name": "harmonic phonons by finite displacements in r²SCAN+rVV10", "program": "The DFT code for the forces and phonopy 4.13 for the interpolation, with our own scripts for the force constants and sums", "known_error": "In our tests of r²SCAN on insulators without moments, the highest optical frequency at Γ, without any longitudinal shift, was typically 1.3% from the measured one (91 crystals) and the entropy at 298 K 1.2% (62), with nine in ten within about 6 and 4%, but one soft polar mode was 30% too low."}, "notes": ["The force constants are from frozen waves at 6 distinct wavevectors, on a superlattice that is at least 8 Å across.", "The LO–TO splitting is from Born charges and ε∞ found by perturbation theory with r²SCAN.", "The optical frequencies at Γ are without the shift of the longitudinal modes.", "On a superlattice under 10 Å across the displacements may be off by 5% or more, since it has few of the long waves on which they rest.", "The sums over the modes are given whether or not the crystal survives to each temperature, and leave out anharmonicity and thermal expansion.", "An instability between the calculated wavevectors could be missed, as could a weak one to a uniform strain.", "The Debye temperature is that of a Debye spectrum with the same mean frequency, and can lie far from the usual one, which rests on the sound waves.", "The dispersion's lines are in the reciprocal axes of the conventional cell, and run from Γ up to the wave that doubles the primitive cell. A point with * is interpolated, which is least sure for the lowest branches, and can make a real mode imaginary. At ζ = 0 the longitudinal modes have their shift for that direction. On a superlattice under 10 Å across, a low mode with * can be off by half or more, as one was in our test of HfVGe.", "Wavevectors q are in the reciprocal axes of the conventional cell.", "The remaining notes are on the crystal's structure and ground state.", "In our tests on compounds of Rh, Ir, Pd, Pt or Au with oxygen or a halogen, the gap in r²SCAN+rVV10 was typically 30 to 50% narrower than HSE06's, which may itself be too wide."], "structure": {"cell": {"a": 4.062, "b": 10.299, "c": 9.721}, "sites": [["K", "4d", 0, 0.2394, 0], ["Pd", "2b", 0.5, 0, 0.2517], ["Br", "2b", 0.5, 0, 0.5024], ["Cl", "2b", 0.5, 0, 0.0113], ["Cl", "4e", 0.5, 0.2249, 0.2514]], "relaxed_in": "r²SCAN+rVV10", "starting_structure": "a calculated one from the Materials Project"}, "values": {"has_imaginary_modes": false, "highest_frequency_cm-1": 335, "optical_frequencies_at_gamma_cm-1": [60, 88, 91, 95, 95, 107, 108, 113, 114, 124, 161, 162, 189, 196, 217, 284, 304, 325], "highest_longitudinal_frequency_at_gamma_cm-1": 335, "frequencies_at_zone_boundary_cm-1": {"q = (0, 1/2, 1/2)": [30, 36, 47, 58, 64, 74, 105, 106, 110, 110, 117, 125, 133, 156, 163, 186, 202, 219, 285, 302, 328], "q = (0, 0, 1)": [34, 39, 50, 57, 63, 70, 85, 100, 121, 125, 129, 136, 141, 147, 162, 180, 194, 221, 287, 301, 321], "q = (1/2, 0, 1)": [40, 56, 63, 69, 91, 93, 98, 106, 107, 119, 127, 131, 143, 159, 167, 187, 188, 219, 283, 296, 317], "q = (1/2, 1/2, 1/2)": [42, 54, 61, 68, 79, 80, 92, 107, 110, 130, 132, 136, 139, 157, 164, 185, 196, 218, 282, 298, 321], "q = (1/2, 0, 0)": [45, 46, 54, 61, 67, 86, 97, 102, 110, 113, 137, 145, 158, 160, 161, 180, 201, 216, 282, 300, 321]}, "dispersion_cm-1": {"(ζ, 0, 0)": {"ζ = 0": [0, 0, 0, 60, 88, 91, 95, 95, 107, 113, 114, 116, 124, 161, 189, 190, 196, 217, 284, 304, 325], "ζ = 1/8*": [17, 18, 30, 61, 85, 88, 95, 97, 106, 115, 117, 119, 127, 161, 188, 188, 197, 217, 283, 303, 324], "ζ = 1/4*": [32, 33, 51, 62, 75, 87, 97, 97, 106, 115, 126, 128, 135, 160, 184, 185, 198, 216, 283, 302, 323], "ζ = 3/8*": [42, 42, 56, 65, 65, 86, 97, 100, 108, 114, 134, 142, 143, 158, 175, 181, 200, 216, 282, 301, 322], "ζ = 1/2": [45, 46, 54, 61, 67, 86, 97, 102, 110, 113, 137, 145, 158, 160, 161, 180, 201, 216, 282, 300, 321]}, "(0, ζ, 0)": {"ζ = 0": [0, 0, 0, 60, 88, 91, 95, 106, 107, 108, 113, 114, 137, 162, 165, 189, 198, 217, 284, 304, 335], "ζ = 1/4*": [14, 18, 26, 57, 78, 86, 99, 104, 107, 113, 115, 118, 136, 161, 165, 188, 198, 218, 284, 304, 333], "ζ = 1/2*": [27, 34, 49, 51, 65, 76, 96, 101, 111, 121, 122, 124, 137, 157, 164, 185, 197, 219, 286, 303, 328], "ζ = 3/4*": [37, 38, 45, 60, 65, 66, 89, 100, 117, 125, 127, 131, 139, 151, 162, 182, 195, 220, 286, 301, 323], "ζ = 1": [34, 39, 50, 57, 63, 70, 85, 100, 121, 125, 129, 136, 141, 147, 162, 180, 194, 221, 287, 301, 321]}, "(0, 0, ζ)": {"ζ = 0": [0, 0, 0, 60, 88, 91, 95, 103, 107, 108, 114, 124, 127, 161, 162, 193, 196, 218, 285, 312, 325], "ζ = 1/4*": [15, 19, 23, 59, 79, 83, 102, 104, 105, 112, 120, 120, 127, 161, 161, 192, 197, 219, 284, 311, 324], "ζ = 1/2*": [28, 34, 44, 59, 68, 68, 101, 102, 110, 117, 118, 129, 131, 156, 162, 189, 197, 221, 283, 308, 323], "ζ = 3/4*": [36, 38, 55, 58, 58, 66, 91, 100, 117, 122, 125, 134, 137, 151, 162, 183, 195, 221, 285, 303, 322], "ζ = 1": [34, 39, 50, 57, 63, 70, 85, 100, 121, 125, 129, 136, 141, 147, 162, 180, 194, 221, 287, 301, 321]}}, "density_of_states": {"bin_width_cm-1": 20, "percent_of_modes": [0, 4, 11, 10, 8, 13, 13, 7, 5, 9, 5, 0, 0, 0, 6, 4, 4]}, "mean_frequency_cm-1": 143, "mean_frequency_by_element_cm-1": {"K": 113, "Pd": 150, "Br": 107, "Cl": 173}, "debye_temperature_of_the_mean_frequency_K": 274, "widest_gap_cm-1": 60, "branch_groups": [{"branches": 17, "range_cm-1": [0, 202], "kinetic_energy_percent": {"Cl": 38, "K": 35, "Br": 15, "Pd": 12}}, {"branches": 1, "range_cm-1": [216, 221], "kinetic_energy_percent": {"Cl": 45, "Br": 37, "Pd": 18}}, {"branches": 1, "range_cm-1": [281, 287], "kinetic_energy_percent": {"Cl": 86, "Pd": 11}}, {"branches": 2, "range_cm-1": [296, 335], "kinetic_energy_percent": {"Cl": 63, "Pd": 36}}], "zero_point_energy_meV_per_atom": 26.6, "vibrational_free_energy_meV_per_atom": {"50 K": 26, "100 K": 20, "200 K": -4, "298 K": -40, "600 K": -192, "1000 K": -453}, "vibrational_entropy_J_per_K_mol_atoms": {"50 K": 6.2, "100 K": 15.8, "200 K": 29.9, "298 K": 39.1, "600 K": 56.1, "1000 K": 68.7}, "isochoric_heat_capacity_J_per_K_mol_atoms": {"50 K": 10.0, "100 K": 17.6, "200 K": 22.4, "298 K": 23.7, "600 K": 24.6, "1000 K": 24.8}, "isochoric_specific_heat_at_298_K_J_per_g_K": 0.448, "mean_on_site_force_constant_N_per_m": {"K": 32, "Pd": 216, "Br": 74, "Cl": 78}, "rms_displacement_along_one_axis_at_298_K_Å": {"K": 0.16, "Pd": 0.134, "Br": 0.154, "Cl": 0.153}, "rms_displacement_along_one_axis_at_0_K_Å": {"K": 0.066, "Pd": 0.045, "Br": 0.053, "Cl": 0.063}, "rms_displacement_by_axis_at_298_K_Å": {"K": {"a": 0.146, "b": 0.168, "c": 0.165}, "Pd": {"a": 0.144, "b": 0.126, "c": 0.132}, "Br": {"a": 0.177, "b": 0.143, "c": 0.139}, "Cl": {"a": 0.175, "b": 0.137, "c": 0.144}}}, "ground_state": {"method": "r²SCAN+rVV10", "program": "dft", "energy_above_hull_meV_per_atom": 1, "magnetic_order": "none"}, "notes_on_the_results": {"notes": ["The zone's boundary is listed only where a wave doubles the cell. The softest mode there has 37% of its kinetic energy on Pd, 30% on Cl and 24% on Br."]}, "run_times": {"this_property": ["r²SCAN+rVV10 single point, 17 runs (7 atoms, 128 k-points): 14 to 33 s each on 4 vCPUs, summing to 6.8 min.", "r²SCAN+rVV10 single point, 46 runs (14 atoms): from 7 s to 20 s (both of those: 64 k-points) on 16 vCPUs, summing to 8.3 min.", "r²SCAN DFPT permittivity and Born charges with their ground state (7 atoms, 72 k-points, further k-points of its own for the field's response): 7 s on 16 vCPUs (AMD EPYC).", "phonopy, phonon spectrum and thermal properties from given force constants (7 atoms): 2 s on 4 vCPUs (AMD EPYC).", "phonopy, phonon density of states from given force constants (7 atoms): 1 s on 4 vCPUs (AMD EPYC).", "phonopy, phonon dispersion from given force constants (7 atoms): 1 s on 4 vCPUs (AMD EPYC).", "Together these used 2.7 vCPU-hours."]}}